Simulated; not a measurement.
{"material": "amorphous Ti₀.₉Y₀.₁O₁.₉₅ on Si", "family": "amorphous insulators on silicon, germanium and other cubic channels", "design": {"channel": "Si", "host": "Ti", "guest": "Y", "share": 0.1, "nitrogen": 0}, "what": "one cell of amorphous Ti₀.₉Y₀.₁O₁.₉₅", "formula": "Ti32Y4O70", "method": "Quenched from the melt with the learned potential PET-MAD, which also gave the vibrations, and relaxed with its cell in r²SCAN (our DFT code). The gap with vibrations is from one snapshot, so its difference from the gap at rest is noisy. A gap is at Γ. It passes over one filled level for every 20 anions, and up to as many empty ones that are spread over fewer than ten atoms. The number of empty levels that are passed over is 0 in r²SCAN, 0 in HSE06, and in dielectric-dependent PBE0 0 at rest and 3 in the snapshot. So those four gaps may not all end on the same level. With no empty level passed over in each, and the same filled ones, the gaps would be 3.34, 4.50, 4.99 and 4.48 eV. Our DFT code is version 0.2.0, and VASP is version 6.6.1, in our patched build r10. PET-MAD gives forces in two ways, as the gradient of its energy and by a quicker direct prediction, which needn't agree with it. This cell was quenched with the gradient, and the glasses in the method's own check against measurements with the direct forces. The optical permittivity is from r²SCAN in VASP.", "check_against_measurements": {"summary": "This method failed its check, against internal photoemission from one group on 12 channels and photoemission from seven groups on silicon. Between channels, a change in the insulator's conduction edge over the channel's valence edge was 0.68 eV off (root mean square), where 0.5 was allowed and predicting no change gives 0.70. A change of insulator was 0.69 eV off for electrons, against 0.64, and 0.87 for holes, against 0.92. Without silica, both were about twice as far off as predicting no change. Against internal photoemission, the conduction edges of insulators other than silica lay 0.5 eV too low on silicon, on average, and 0.5 eV too high on germanium. Barriers for holes were 0.7 eV too high on average, and Al₂O₃'s and HfO₂'s on silicon 0.9 to 2.3 eV too high. Nine of the alloy channels weren't compared, SiGe among them. The channel's gap, which the barrier for electrons subtracts, is unchecked, as are the density, the permittivity and the bonds.", "properties": {}}, "caveats": ["By our own rule, a cell is partly crystallised if its cations' strongest Bragg peak is over half a perfect crystal's. Glassy ones have 0.15 to 0.4 of it, and some lie between.", "The hybrid's gaps of these glasses can miss those of real films by about 2 eV either way. Silica's is 9.9 eV against a measured 8.9 (Afanas'ev and Stesmans, 2000)."], "quench_ps": 13.8, "partly_crystallised": false, "density_g_cm3": 3.474, "optical_permittivity_zz": 4.542, "gap_ev": {"r2scan": 3.336, "hse06": 4.499, "dielectric_dependent_pbe0": 4.986, "dielectric_dependent_pbe0_with_vibrations": 4.911}, "cations": {"Ti": {"anions_around": 5.094, "median_bond_angstrom": 1.894}, "Y": {"anions_around": 7.5, "median_bond_angstrom": 2.346}}, "largest_force_left_ev_angstrom": 0.053, "structure_from_learned_potential": {"lattice_angstrom": [[11.266, 0.0, 0.0], [0.0, 11.266, 0.0], [0.0, 0.0, 11.266]], "sites_fractional": [["O", 0.6173, 0.2349, 0.7219], ["O", 0.9972, 0.0212, 0.4504], ["O", 0.1114, 0.7354, 0.8935], ["O", 0.4375, 0.4702, 0.1043], ["O", 0.1371, 0.3296, 0.6197], ["O", 0.2674, 0.2634, 0.9959], ["Ti", 0.4567, 0.3192, 0.2105], ["Ti", 0.8926, 0.5871, 0.6362], ["Ti", 0.4536, 0.645, 0.0895], ["Ti", 0.1364, 0.2905, 0.313], ["Ti", 0.133, 0.9395, 0.4637], ["Ti", 0.5129, 0.4147, 0.958], ["Ti", 0.8652, 0.953, 0.216], ["O", 0.8412, 0.8233, 0.2986], ["O", 0.1158, 0.1727, 0.2023], ["O", 0.3536, 0.7244, 0.4445], ["Ti", 0.4581, 0.1987, 0.7537], ["O", 0.3024, 0.0055, 0.0945], ["O", 0.2799, 0.7015, 0.7064], ["Ti", 0.3803, 0.0108, 0.2884], ["O", 0.8054, 0.0906, 0.2879], ["O", 0.1104, 0.8727, 0.6471], ["Y", 0.5992, 0.4332, 0.6779], ["Ti", 0.1073, 0.4667, 0.5464], ["O", 0.0672, 0.5996, 0.6475], ["O", 0.1665, 0.6604, 0.2174], ["O", 0.7893, 0.0614, 0.7868], ["O", 0.6553, 0.4495, 0.8895], ["O", 0.3206, 0.7305, 0.0481], ["Y", 0.6902, 0.1783, 0.1274], ["Y", 0.2883, 0.5448, 0.3367], ["Ti", 0.2534, 0.2173, 0.5844], ["O", 0.4267, 0.4051, 0.3484], ["Ti", 0.5147, 0.702, 0.7972], ["O", 0.4545, 0.5644, 0.7233], ["O", 0.4496, 0.6321, 0.2599], ["O", 0.2212, 0.9906, 0.3284], ["O", 0.774, 0.953, 0.0881], ["Ti", 0.1833, 0.003, 0.7311], ["O", 0.5569, 0.992, 0.0605], ["O", 0.8167, 0.6897, 0.5385], ["O", 0.2652, 0.5286, 0.5338], ["O", 0.4562, 0.9555, 0.4285], ["Ti", 0.1605, 0.196, 0.899], ["O", 0.8718, 0.4855, 0.9699], ["O", 0.4965, 0.6002, 0.9402], ["O", 0.4468, 0.3477, 0.8259], ["Ti", 0.7653, 0.6974, 0.3879], ["O", 0.6611, 0.668, 0.776], ["O", 0.027, 0.9255, 0.1896], ["Ti", 0.0279, 0.7396, 0.2608], ["O", 0.8547, 0.1863, 0.9902], ["O", 0.5881, 0.7437, 0.1174], ["Ti", 0.9101, 0.3462, 0.0399], ["O", 0.0927, 0.0765, 0.993], ["O", 0.5195, 0.844, 0.9018], ["O", 0.7735, 0.7261, 0.9685], ["O", 0.5168, 0.0474, 0.6672], ["O", 0.6226, 0.7734, 0.4042], ["O", 0.9712, 0.2634, 0.3785], ["Ti", 0.6428, 0.8539, 0.0229], ["O", 0.4325, 0.1574, 0.2422], ["O", 0.7178, 0.5461, 0.342], ["O", 0.0278, 0.3932, 0.1557], ["O", 0.1105, 0.4497, 0.3798], ["O", 0.516, 0.5476, 0.5106], ["Ti", 0.1342, 0.7281, 0.7292], ["Ti", 0.1482, 0.0324, 0.1404], ["Ti", 0.9321, 0.7577, 0.9368], ["Ti", 0.7716, 0.5695, 0.8694], ["O", 0.6919, 0.9556, 0.5714], ["O", 0.4015, 0.2625, 0.6057], ["Ti", 0.5375, 0.9206, 0.5692], ["Y", 0.8946, 0.4393, 0.3202], ["O", 0.0465, 0.0964, 0.7812], ["Ti", 0.5887, 0.4438, 0.395], ["O", 0.0912, 0.7982, 0.4031], ["Ti", 0.1696, 0.6739, 0.0425], ["O", 0.2585, 0.1683, 0.7589], ["O", 0.1961, 0.523, 0.0017], ["O", 0.9322, 0.913, 0.911], ["Ti", 0.8875, 0.1367, 0.4269], ["O", 0.8098, 0.3344, 0.1635], ["O", 0.2518, 0.37, 0.2128], ["Ti", 0.6971, 0.0976, 0.6608], ["O", 0.6602, 0.3658, 0.5041], ["O", 0.4872, 0.7825, 0.6445], ["O", 0.4453, 0.1053, 0.8907], ["O", 0.7912, 0.4902, 0.7162], ["O", 0.9088, 0.6661, 0.7961], ["O", 0.2302, 0.045, 0.5732], ["O", 0.0027, 0.72, 0.0843], ["Ti", 0.173, 0.3799, 0.0665], ["O", 0.2762, 0.9441, 0.8406], ["O", 0.607, 0.3189, 0.2671], ["O", 0.9314, 0.628, 0.3151], ["Ti", 0.3903, 0.6294, 0.5851], ["Ti", 0.4151, 0.9751, 0.9662], ["Ti", 0.4706, 0.7714, 0.343], ["O", 0.4256, 0.8709, 0.2258], ["O", 0.8005, 0.1672, 0.5545], ["O", 0.9365, 0.4731, 0.5256], ["O", 0.547, 0.2835, 0.0499], ["O", 0.2299, 0.2287, 0.4204], ["O", 0.0592, 0.3151, 0.9415], ["Ti", 0.9173, 0.0698, 0.8827]]}, "structure_after_r2scan": {"lattice_angstrom": [[11.22, 0.044, -0.046], [0.044, 11.239, -0.049], [-0.046, -0.049, 11.401]], "sites_fractional": [["O", 0.6187, 0.23, 0.7294], ["O", 0.9976, 0.0185, 0.45], ["O", 0.1093, 0.7306, 0.8897], ["O", 0.4426, 0.4697, 0.1041], ["O", 0.1423, 0.3365, 0.6189], ["O", 0.2665, 0.259, 0.0025], ["Ti", 0.4586, 0.3196, 0.207], ["Ti", 0.8921, 0.5904, 0.6346], ["Ti", 0.4489, 0.6447, 0.0845], ["Ti", 0.1442, 0.2883, 0.3177], ["Ti", 0.135, 0.9363, 0.4647], ["Ti", 0.5138, 0.4126, 0.9578], ["Ti", 0.8624, 0.9535, 0.2158], ["O", 0.8411, 0.8222, 0.295], ["O", 0.1206, 0.1717, 0.2074], ["O", 0.3585, 0.7295, 0.4431], ["Ti", 0.4572, 0.1932, 0.7604], ["O", 0.2925, 0.9992, 0.0855], ["O", 0.293, 0.7019, 0.7153], ["Ti", 0.3811, 0.02, 0.3083], ["O", 0.8089, 0.0929, 0.2899], ["O", 0.1178, 0.8708, 0.6424], ["Y", 0.5956, 0.4221, 0.6758], ["Ti", 0.1105, 0.4723, 0.5454], ["O", 0.0691, 0.6053, 0.6488], ["O", 0.1652, 0.6623, 0.2137], ["O", 0.7925, 0.0596, 0.7879], ["O", 0.6531, 0.4488, 0.8869], ["O", 0.3172, 0.7367, 0.0467], ["Y", 0.6961, 0.1812, 0.1279], ["Y", 0.2869, 0.5491, 0.3339], ["Ti", 0.2564, 0.2204, 0.5872], ["O", 0.4316, 0.4116, 0.3411], ["Ti", 0.5005, 0.6966, 0.7977], ["O", 0.4569, 0.5569, 0.715], ["O", 0.4383, 0.6413, 0.2513], ["O", 0.2213, 0.9881, 0.3335], ["O", 0.7686, 0.9571, 0.0902], ["Ti", 0.1804, 0.0063, 0.728], ["O", 0.5513, 0.9875, 0.0567], ["O", 0.8206, 0.6946, 0.5355], ["O", 0.2666, 0.5364, 0.5285], ["O", 0.459, 0.962, 0.4412], ["Ti", 0.1615, 0.1957, 0.9019], ["O", 0.87, 0.4876, 0.9658], ["O", 0.48, 0.5933, 0.9341], ["O", 0.4442, 0.344, 0.8303], ["Ti", 0.7714, 0.6922, 0.385], ["O", 0.6513, 0.6716, 0.7893], ["O", 0.0252, 0.9251, 0.1894], ["Ti", 0.0265, 0.7421, 0.2575], ["O", 0.8525, 0.1901, 0.9899], ["O", 0.5832, 0.7412, 0.111], ["Ti", 0.9089, 0.3502, 0.0368], ["O", 0.0825, 0.0825, 0.9961], ["O", 0.511, 0.8399, 0.9018], ["O", 0.7732, 0.7298, 0.969], ["O", 0.5152, 0.0431, 0.6786], ["O", 0.6265, 0.767, 0.3914], ["O", 0.9773, 0.262, 0.3809], ["Ti", 0.6388, 0.8515, 0.0184], ["O", 0.4237, 0.1609, 0.2441], ["O", 0.724, 0.5361, 0.3499], ["O", 0.0279, 0.3946, 0.1517], ["O", 0.1123, 0.4497, 0.3797], ["O", 0.5202, 0.5461, 0.5051], ["Ti", 0.1452, 0.7297, 0.7298], ["Ti", 0.1449, 0.0318, 0.1381], ["Ti", 0.9304, 0.7569, 0.9348], ["Ti", 0.7682, 0.5705, 0.8625], ["O", 0.6919, 0.954, 0.5749], ["O", 0.4061, 0.2615, 0.6117], ["Ti", 0.5375, 0.9206, 0.5792], ["Y", 0.9019, 0.4376, 0.3173], ["O", 0.0452, 0.0956, 0.7834], ["Ti", 0.5932, 0.4343, 0.3945], ["O", 0.0894, 0.7965, 0.3993], ["Ti", 0.1679, 0.6754, 0.0405], ["O", 0.2566, 0.1709, 0.7591], ["O", 0.2004, 0.5233, 0.0048], ["O", 0.9325, 0.9132, 0.9142], ["Ti", 0.8909, 0.1374, 0.4291], ["O", 0.811, 0.3391, 0.1612], ["O", 0.2523, 0.3714, 0.214], ["Ti", 0.7018, 0.097, 0.6634], ["O", 0.6519, 0.3499, 0.5054], ["O", 0.492, 0.776, 0.6423], ["O", 0.438, 0.1046, 0.8947], ["O", 0.7831, 0.4959, 0.7086], ["O", 0.9019, 0.6645, 0.7948], ["O", 0.2274, 0.0497, 0.5723], ["O", 0.0018, 0.7209, 0.0806], ["Ti", 0.1729, 0.3806, 0.0685], ["O", 0.2698, 0.9444, 0.8379], ["O", 0.6098, 0.3118, 0.2675], ["O", 0.9305, 0.627, 0.3097], ["Ti", 0.3995, 0.6289, 0.5782], ["Ti", 0.4091, 0.9716, 0.967], ["Ti", 0.472, 0.7747, 0.3391], ["O", 0.4307, 0.8883, 0.234], ["O", 0.8064, 0.1639, 0.559], ["O", 0.9395, 0.4773, 0.525], ["O", 0.5479, 0.2808, 0.0515], ["O", 0.2415, 0.2283, 0.4224], ["O", 0.0607, 0.3171, 0.9393], ["Ti", 0.9197, 0.0706, 0.8875]]}, "run_times": ["r²SCAN and HSE06 on the channel's crystal in our DFT code (8 atoms): 26 s on 16 vCPUs (Intel Xeon).", "melt and quench of the insulator on the channel with PET-MAD, 10 runs (219 atoms): 525 to 1,972 s each on 16 vCPUs (AMD EPYC, Intel Xeon).", "r²SCAN relaxation of the stack in our DFT code, 10 runs (219 atoms): 148 to 426 s each on 16 vCPUs (AMD EPYC, Intel Xeon).", "melt, quench and vibrations of the glass with PET-MAD, on its energy's gradient, 6 runs (106 atoms): 2,043 to 2,252 s each on 4 vCPUs (Intel Xeon).", "r²SCAN relaxation of the glass in our DFT code, 6 runs (106 atoms): 168 to 491 s each on 16 vCPUs (AMD EPYC, Intel Xeon).", "levels of the glass in our DFT code, once with HSE06 and twice with dielectric-dependent PBE0, 6 runs (106 atoms): 276 to 435 s each on 16 vCPUs (AMD EPYC)."]}